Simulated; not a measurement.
{"formula": "Ba3YB9O18", "space_group": "P6_3/m", "property": "vacancy", "of": {"defect": "B vacancy", "site": ["B", "6h", 0.4951, 0.1165, 0.25], "charge": 0}, "method": {"name": "r²SCAN supercell, relaxed in a fixed cell", "program": "dft", "known_error": "In 25 pure metals the vacancy's energy was 0.3 eV from the measured one on average and up to 1.1 eV off, and five vacancies other than O's in compounds with a gap were 0.2 to 1.1 eV too low; no alloy or metallic compound was checked, and of magnetic compounds only two oxides, whose O vacancies were 0.3 and 0.9 eV too high."}, "notes": ["It is in a supercell of 186 atoms that repeats every 12.5 Å.", "In the compound the chemical potential of B is at most its element's, and wherever it is lower, the vacancy costs less by as much.", "Only the neutral defect was calculated, though in a crystal with a gap a charged one may cost less.", "An element's sites are numbered in the order in which the structure lists them.", "The remaining notes are on the crystal's structure and ground state.", "The gap in r²SCAN is typically 20 to 30% too narrow, by our tests."], "caution": "Some of these results are doubtful; see the notes after them.", "values": {"formation_energy_with_its_atom_put_in_its_element_eV": 9.09, "the_same_with_no_atom_moved_eV": 10.93, "element_as": "α-rhombohedral B (space group R-3m)", "change_of_net_moment_muB": 1.0}, "structure": {"cell": {"a": 7.215, "c": 16.859}, "sites": [["Ba", "2a", 0, 0, 0.25], ["Ba", "4f", "1/3", "2/3", 0.1303], ["Y", "2b", 0, 0, 0], ["B", "6h", 0.4951, 0.1165, 0.25], ["B", "12i", 0.1647, 0.4495, 0.5824], ["O", "6h", 0.0814, 0.4143, 0.25], ["O", "6h", 0.458, 0.2905, 0.25], ["O", "12i", 0.0042, 0.2495, 0.5828], ["O", "12i", 0.1234, 0.62, 0.5816]], "relaxed_in": "r²SCAN", "starting_structure": "a measured one from the Crystallography Open Database"}, "ground_state": {"method": "r²SCAN", "program": "dft", "energy_above_hull_meV_per_atom": 8, "magnetic_order": "none"}, "notes_on_the_results": {"notes": ["Of the sites that DFT relaxed, the cheapest is B1.", "Relaxing moves the nearest atoms: 3 O by between 0.71 Å inwards and 0.25 Å outwards. The distances that shorten by 0.4 Å or more, to under 3.6 Å, are 1 Ba–O from 3.34 to 2.92 Å, 1 O–O from 2.39 to 1.41 Å, 1 B–O from 3.69 to 2.50 Å, 2 B–O from 3.69 to 3.02 Å, 1 B–O from 3.72 to 3.29 Å, 1 O–O from 4.12 to 2.96 Å and 1 more, which may include new bonds.", "The crystal's gap in r²SCAN is 5.99 eV, and the vacancy leaves 1.0 electrons in it, about 0.3 eV above the valence band, and 3.0 electrons in it, about 0.9 eV above the valence band, and 1.0 empty states in it, about 2.6 eV above the valence band.", "Many real oxides, nitrides and halides trap a hole on one or two anions beside a cation's vacancy, and a functional without exact exchange tends to spread it. So such a vacancy's empty levels may lie much deeper in the gap, and nothing here shows that it is a shallow acceptor.", "The vacancy is set against the supercell relaxed without it, which lies 0.11 eV under the undistorted crystal. A learned potential (PET-OMat) gave DFT its first guesses. It finds the crystal itself ready to distort, as DFT does, so it didn't look for other minima, and one may be lower. 12 further starting structures for DFT had a new bond between two of the vacancy's anions, or one anion moved into the empty site. One of the second kind gave the lowest form. Its lead over the other forms may include the crystal's own gain. Also relaxed: B2 from a starting structure with bonded anions, at the same energy (its largest move is O's 1.41 Å, its shortest new contact is O–O at 1.41 Å and its highest filled level lies about 0.8 eV above the valence band); B1 from a starting structure with bonded anions, 0.14 eV higher (its largest move is O's 0.99 Å, its shortest new contact is O–O at 1.41 Å and its highest filled level lies about 1.1 eV above the valence band); B2 from the undistorted crystal, 0.15 eV higher (its largest move is O's 0.67 Å and its shortest new contact is O–O at 1.47 Å); B2 from its first guess, 0.18 eV higher; B1 from a starting structure with an anion in the empty site, 0.28 eV higher; B1 from a starting structure with bonded anions, 0.35 eV higher; B1 from its first guess, 0.40 eV higher."]}, "run_times": {"this_property": ["Choice of a supercell: 2 s on 16 vCPUs (Intel Xeon).", "The learned potential PET-OMat, relaxations of a supercell with a vacancy (185 atoms, 2 defect positions): 4.7 min on 16 vCPUs (Intel Xeon).", "r²SCAN relaxation in a fixed cell, 33 runs (2×2×2 k-mesh): from 2.3 min (185 atoms, spin-polarised, 8 steps) to 15 min (185 atoms, spin-polarised, 18 steps) on 16 vCPUs, summing to 3.5 h.", "r²SCAN single point, 33 runs: from 17 s (62 atoms, 24 k-points) to 14 min (185 atoms, 18 k-points, spin-polarised) on 16 vCPUs, summing to 2.6 h.", "Together these used 99 vCPU-hours.", "Its runs, timed or not, include those on the perfect crystal, but not any shared ones behind its element's energy."]}}